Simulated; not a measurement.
{"formula": "Zr2PtGa2", "space_group": "P4/mbm", "property": "orbital make-up of the electronic states", "method": {"name": "r²SCAN, with Löwdin's projections of the states", "program": "our DFT code", "known_error": "In our tests on 61 crystals, our DFT code and VASP agreed within 0.05 eV on a centre and 1 point on a share nine times in ten, but another choice of orbitals often changes a share by 10 to 60% of itself, and typically moves a centre by 0.1 eV, or by 0.3 for an early metal's d and 0.7 for a metal's p."}, "notes": ["Our DFT code projects the states on free atoms' orbitals, made orthogonal by Löwdin's method, and our own script averages over energy, so counts and shares are approximate.", "A shell's centre is the mean energy of the middle 80% of its filled states, over all its element's atoms, and its marks are the means around their 10% and 90% points. Its count includes its share of the bonds, so a formally empty shell has one too.", "Energies are from the Fermi level, and states are counted down to −12 eV, or −17 for Zr 4d, Ga 4s and Ga 4p. A shell may have gaps between its marks, so its centre is a mean and needn't be a level. Weight in a distant band can pull a mark far out, and the centre too.", "Densities of states are of both spins, and are converged to about 5%, except beside narrow peaks and in dips. Those at the Fermi level are averaged over about 0.1 eV, so beside a steep edge they take in its tail.", "The rest of the states lies in shells that aren't named, such as most elements' outer s, or in no orbital, as between the atoms. Most metals' empty p shells aren't projected on, so their neighbours' counts and shares take in part of that weight.", "These states are calculated without spin–orbit coupling, which would split Pt 5d."], "structure": {"cell": {"a": 6.513, "c": 4.202}, "sites": [["Zr", "4g", 0.172, 0.672, 0], ["Pt", "2b", 0, 0, 0.5], ["Ga", "4h", 0.3649, 0.8649, 0.5]], "relaxed_in": "r²SCAN", "starting_structure": "a calculated one from the Alexandria database"}, "values": {"filled_shells": {"Zr 4d": {"electrons_per_atom": 3.0, "centre_eV": -2.01, "lower_mark_eV": -5.7, "upper_mark_eV": -0.4}, "Pt 5d": {"electrons_per_atom": 8.8, "centre_eV": -3.65, "lower_mark_eV": -5.1, "upper_mark_eV": -2.1}, "Ga 4s": {"electrons_per_atom": 1.1, "centre_eV": -7.13, "lower_mark_eV": -9.2, "upper_mark_eV": -2.9}, "Ga 4p": {"electrons_per_atom": 2.4, "centre_eV": -2.98, "lower_mark_eV": -6.7, "upper_mark_eV": -0.9}}, "states_at_the_fermi_level_per_eV_per_atom": 0.33, "mean_states_per_eV_per_atom_in_ranges_from_the_fermi_level": {"−1.5 to 0 eV": 0.68, "−0.3 to 0 eV": 0.45, "0 to 0.3 eV": 0.24, "0 to 1.5 eV": 0.48}, "shares_at_the_fermi_level_percent": {"Zr 4d": 69, "Ga 4p": 13, "Pt 5d": 8, "Ga 4s": 1, "the rest": 8}, "states_at_the_fermi_level_per_eV_per_atom_of_its_element": {"Zr 4d": 0.57, "Pt 5d": 0.14, "Ga 4s": 0.01, "Ga 4p": 0.11}}, "ground_state": {"method": "r²SCAN", "program": "our DFT code", "energy_above_hull_meV_per_atom": 19, "magnetic_order": "none"}, "notes_on_the_results": {"notes": ["Within 1.5 eV of the Fermi level the density of states, per eV and atom and averaged over about 0.1 eV, is highest (1.03) at −1.40 eV. It stays above half of that from −2.83 to −0.28 eV, which reaches beyond those 1.5 eV. Within 1.5 eV of the Fermi level it is lowest (0.23) at +0.15 eV."]}, "run_times": {"this_property": ["Our DFT code, r²SCAN single point with density of states (10 atoms, 324 k-points, 1,600-point k-mesh for the density of states): 19 s on 16 vCPUs (AMD EPYC)."]}}